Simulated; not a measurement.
{"formula": "SrHfO3", "space_group": "I4/mcm", "property": "band gap", "method": {"name": "HSE06, without phonons or spin–orbit coupling, but for the values that name the coupling", "program": "dft"}, "notes": ["The change that spin–orbit coupling makes to the gap is from HSE06 made self-consistent with it.", "Coordinates of k are in the reciprocal axes of the conventional cell.", "The remaining notes are on the crystal's structure and ground state.", "A real form can lie above another if it is made at high pressure or temperature. DFT can also misrank two forms, as r²SCAN puts rutile above anatase, and hcp Co above bcc."], "caution": "The crystal's structure or ground state is in some doubt; see the notes after the results.", "structure": {"cell": {"a": 5.743, "c": 8.294}, "sites": [["Sr", "4b", 0, 0.5, 0.25], ["Hf", "4c", 0, 0, 0], ["O", "4a", 0, 0, 0.25], ["O", "8h", 0.1959, 0.6959, 0]], "relaxed_in": "r²SCAN", "starting_structure": "a calculated one from the Materials Project"}, "values": {"band_gap_eV": 5.72, "gap_type": "indirect", "valence_top_at": "zone-boundary point k = (0.5, 0.5, 0)", "conduction_bottom_at": "Γ", "least_direct_gap_eV": 5.79, "least_direct_gap_at": "Γ", "band_gap_with_spin_orbit_eV": 5.64, "gap_type_with_spin_orbit": "indirect, but nearly direct", "least_direct_gap_with_spin_orbit_eV": 5.65}, "measured": ["Measured on SrHfO3 (cubic perovskite, Pm-3m): band gap 6.1 eV.", "Measured on SrHfO3 (Pnma): band gap 6.1 eV (film, spectroscopic ellipsometry)."], "ground_state": {"method": "r²SCAN", "program": "dft", "energy_above_hull_meV_per_atom": 7, "band_gap_eV": 4.7, "band_gap_with_spin_orbit_eV": 4.58, "magnetic_order": "none"}, "notes_on_the_results": {"notes": ["The remaining notes are on the crystal's structure and ground state.", "The crystal lies 7 meV per atom above another structure of this formula, one from the Materials Project in space group Pnma."], "on_the_method": {"known_error": "In our tests on crystals other than halides to which it gave 4 to 6 eV, HSE06 missed 14 measured band gaps by 0.4 eV on average, nearly always too narrow, and 28 edges of absorption by as much, either way."}}, "run_times": {"this_property": ["HSE06 single point with band energies, 2 runs (10 atoms, bands at 2 k-points): 10 s (3×3×3 k-mesh) and 26 s (75 k-points) on 16 vCPUs (AMD EPYC).", "HSE06+SOC single point with band energies (10 atoms, 3×3×3 k-mesh, bands at 2 k-points): 2.0 min on 16 vCPUs (Intel Xeon).", "Together these used 42 vCPU-minutes."]}}